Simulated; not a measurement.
{"formula": "SrPtIn2", "space_group": "Cmcm", "property": "electric field gradients and quadrupole couplings", "method": {"name": "r²SCAN", "program": "dft", "known_error": "In our tests on 74 crystals, 83 quadrupole couplings of various elements lay typically 10% from the measured ones, and within 25% four times in five, though small ones can be far off."}, "notes": ["The gradients are for atoms at rest. Vzz is the tensor's principal value of largest size. A coupling is the size of eQVzz/h, for the isotope's tabulated quadrupole moment Q (Stone, IAEA, INDC(NDS)-0833, 2021).", "Spin–orbit coupling is left out, which can move the gradients at and beside Pt and In. In our tests it moved some heavy elements' by next to nothing, and Bi's in Bi₂Se₃ by over half."], "caution": "Some of these results are doubtful; see the notes after them.", "values": {"sites": {"Sr": {"Vzz_1e21_V_per_m2": 6.96, "asymmetry": 0.76, "isotope": "87Sr", "quadrupole_coupling_size_MHz": 51.3, "highest_NQR_line_MHz": 8.13}, "Pt": {"Vzz_1e21_V_per_m2": null}, "In": {"Vzz_1e21_V_per_m2": 9.11, "asymmetry": 0.26, "Vzz_axis": "along b", "isotope": "115In", "quadrupole_coupling_size_MHz": 170, "highest_NQR_line_MHz": 28.2}}}, "structure": {"cell": {"a": 4.492, "b": 11.007, "c": 7.953}, "sites": [["Sr", "4c", 0, 0.0606, 0.25], ["Pt", "4c", 0, 0.7796, 0.25], ["In", "8f", 0, 0.3469, 0.0542]], "relaxed_in": "r²SCAN", "starting_structure": "a calculated one from the Materials Project"}, "ground_state": {"method": "r²SCAN", "program": "dft", "energy_above_hull_meV_per_atom": 0, "magnetic_order": "none"}, "notes_on_the_results": {"notes": ["In 10²¹ V/m², Vzz comes out as +14.6 (asymmetry 0.38) at Pt. That isn't given as a value, since it's what is left of large parts that cancel, on which our codes have disagreed.", "By Löwdin's projections, In's p orbital along the axis of Vzz holds 0.66 electrons, and the two across it 0.73 each on average. These counts move charge from anions to cations, so they compare only between sites with like neighbours, and to about 0.03 electron. So small an imbalance says little about the gradient.", "At Sr, a coarser mesh of k-points may change the gradient by up to a quarter, or by 0.04 × 10²¹ V/m² where it is small."]}, "run_times": {"this_property": ["r²SCAN single point with electric field gradients, 2 runs (8 atoms): 10 s (960 k-points) and 28 s (2,160 k-points) on 16 vCPUs.", "r²SCAN single point (8 atoms, 480 k-points): 14 s on 4 vCPUs (AMD EPYC).", "Together these used 11 vCPU-minutes."]}}